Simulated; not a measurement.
{"material": "amorphous ZrO₂ on GaN", "family": "amorphous insulators on GaN and silicon carbide", "design": {"channel": "GaN", "host": "Zr", "guest": null, "share": 0.3, "nitrogen": 0}, "what": "one periodic stack of amorphous ZrO₂ and GaN(0001), with two interfaces", "formula": "Ga120Zr35H18N120O79", "method": "Quenched from the melt with the learned potential PET-MAD, and partly relaxed in r²SCAN with the channel's inner planes held. The barriers use this stack's line-up, HSE06 edges for the channel, and dielectric-dependent PBE0 edges for the vibrating glass. The channel is two mirrored halves, whose backs are capped with hydrogen and face each other across a gap.", "check_against_measurements": {"summary": "Barriers for holes were compared with 18 photoemission values from three groups, mostly of simple oxides on GaN. A change of insulator within one group's values was 0.63 eV off, against 1.03 eV for predicting no change, but among the metal oxides alone it was hardly better than predicting no change. Barriers for electrons failed the same check (1.6 eV off, no better than no change), and oxynitrides, the interface's own dipole and the other properties are unchecked.", "properties": {"barrier for holes": {"bar": "missed, with an error in a change of 0.63 eV, where 0.5 was allowed and predicting no change gives 1.03", "least_change_taken_as_resolved": "0.65 eV"}}, "failed": {"barrier for electrons": "an error in a change of 1.63 eV, against a bar of 0.50 and 1.60 for predicting no change"}}, "known_limit": "Against 12 measured cases on GaN and SiC, ten of this method's conduction edges were within about 0.8 eV, as often high as low. MgO's was about 3 eV too low, and that of an oxide of Al and Ti 1.5 eV too high. So a change in the barrier for electrons between insulators was no better than predicting none.", "caveats": ["By our own rule, a cell is partly crystallised if its cations' strongest Bragg peak is over half a perfect crystal's. Glassy ones have 0.15 to 0.4 of it, and some lie between.", "The hybrid's gaps of these glasses can miss those of real films by about 2 eV either way. Silica's is 9.9 eV against a measured 8.9 (Afanas'ev and Stesmans, 2000), and MgO's barriers on GaN are 2.3 eV for holes and 0.1 for electrons, against a measured 1.2 and 2.8 (Supardan and colleagues, 2019)."], "against_photoemission": "In this design's mean, the insulator's conduction edge over the channel's valence edge is 0.40 eV below one group's measured value, and the barrier for holes is 0.75 eV above one group's measured value.", "quench_ps": 13.8, "partly_crystallised": false, "strongest_bragg_peak_of_the_cations": 0.335, "barriers_ev": {"electrons": 1.026, "holes": 1.267}, "r2scan_gap_at_one_k_point_ev": 2.111, "largest_force_left_ev_angstrom": 0.06, "structure_from_learned_potential": {"lattice_angstrom": [[9.567, 5.524, 0.0], [-9.567, 5.524, 0.0], [0.0, 0.0, 44.597]], "sites_fractional": [["Ga", 0.998, 0.4992, 0.6285], ["Ga", 0.1674, 0.8342, 0.6267], ["Ga", 0.0004, 0.0021, 0.6277], ["Ga", 0.1654, 0.3353, 0.6299], ["Ga", 0.3401, 0.6691, 0.6303], ["Ga", 0.3315, 0.1658, 0.6294], ["Ga", 0.5067, 0.5017, 0.6302], ["Ga", 0.6683, 0.834, 0.628], ["Ga", 0.4999, 0.0001, 0.6287], ["Ga", 0.6667, 0.3316, 0.6281], ["Ga", 0.8347, 0.6658, 0.6289], ["Ga", 0.8326, 0.1661, 0.6284], ["N", 0.1698, 0.6652, 0.6155], ["N", 0.3343, 0.001, 0.6141], ["N", 0.167, 0.1702, 0.6146], ["N", 0.3378, 0.5011, 0.6164], ["N", 0.5021, 0.8353, 0.6143], ["N", 0.4989, 0.3327, 0.6154], ["N", 0.6696, 0.6676, 0.6145], ["N", 0.8336, 0.001, 0.6141], ["N", 0.6661, 0.1652, 0.6144], ["N", 0.8324, 0.4987, 0.6139], ["N", 0.9996, 0.8335, 0.6142], ["N", 0.998, 0.3336, 0.6142], ["Ga", 0.1674, 0.6659, 0.5712], ["Ga", 0.334, 0.0007, 0.5707], ["Ga", 0.167, 0.1676, 0.571], ["Ga", 0.3342, 0.5002, 0.5718], ["Ga", 0.5002, 0.8336, 0.5709], ["Ga", 0.4996, 0.3334, 0.5713], ["Ga", 0.667, 0.6666, 0.5709], ["Ga", 0.8332, 0.0002, 0.5706], ["Ga", 0.6667, 0.1664, 0.5708], ["Ga", 0.8333, 0.4998, 0.5706], ["Ga", 0.9994, 0.8331, 0.5706], ["Ga", 0.9997, 0.3332, 0.5709], ["N", 0.0, 0.5, 0.5566], ["N", 0.1667, 0.8333, 0.5566], ["N", 0.0, 0.0, 0.5566], ["N", 0.1667, 0.3333, 0.5566], ["N", 0.3333, 0.6667, 0.5566], ["N", 0.3333, 0.1667, 0.5566], ["N", 0.5, 0.5, 0.5566], ["N", 0.6667, 0.8333, 0.5566], ["N", 0.5, 0.0, 0.5566], ["N", 0.6667, 0.3333, 0.5566], ["N", 0.8333, 0.6667, 0.5566], ["N", 0.8333, 0.1667, 0.5566], ["Ga", 0.0, 0.5, 0.5127], ["Ga", 0.1667, 0.8333, 0.5127], ["Ga", 0.0, 0.0, 0.5127], ["Ga", 0.1667, 0.3333, 0.5127], ["Ga", 0.3333, 0.6667, 0.5127], ["Ga", 0.3333, 0.1667, 0.5127], ["Ga", 0.5, 0.5, 0.5127], ["Ga", 0.6667, 0.8333, 0.5127], ["Ga", 0.5, 0.0, 0.5127], ["Ga", 0.6667, 0.3333, 0.5127], ["Ga", 0.8333, 0.6667, 0.5127], ["Ga", 0.8333, 0.1667, 0.5127], ["N", 0.1667, 0.6667, 0.4983], ["N", 0.3333, 1.0, 0.4983], ["N", 0.1667, 0.1667, 0.4983], ["N", 0.3333, 0.5, 0.4983], ["N", 0.5, 0.8333, 0.4983], ["N", 0.5, 0.3333, 0.4983], ["N", 0.6667, 0.6667, 0.4983], ["N", 0.8333, 1.0, 0.4983], ["N", 0.6667, 0.1667, 0.4983], ["N", 0.8333, 0.5, 0.4983], ["N", 0.0, 0.8333, 0.4983], ["N", 1.0, 0.3333, 0.4983], ["Ga", 0.1667, 0.6667, 0.4544], ["Ga", 0.3333, 1.0, 0.4544], ["Ga", 0.1667, 0.1667, 0.4544], ["Ga", 0.3333, 0.5, 0.4544], ["Ga", 0.5, 0.8333, 0.4544], ["Ga", 0.5, 0.3333, 0.4544], ["Ga", 0.6667, 0.6667, 0.4544], ["Ga", 0.8333, 1.0, 0.4544], ["Ga", 0.6667, 0.1667, 0.4544], ["Ga", 0.8333, 0.5, 0.4544], ["Ga", 0.0, 0.8333, 0.4544], ["Ga", 1.0, 0.3333, 0.4544], ["N", 0.0, 0.5, 0.4401], ["N", 0.1667, 0.8333, 0.4401], ["N", 0.0, 0.0, 0.4401], ["N", 0.1667, 0.3333, 0.4401], ["N", 0.3333, 0.6667, 0.4401], ["N", 0.3333, 0.1667, 0.4401], ["N", 0.5, 0.5, 0.4401], ["N", 0.6667, 0.8333, 0.4401], ["N", 0.5, 0.0, 0.4401], ["N", 0.6667, 0.3333, 0.4401], ["N", 0.8333, 0.6667, 0.4401], ["N", 0.8333, 0.1667, 0.4401], ["Ga", 0.0, 0.5, 0.3962], ["Ga", 0.1667, 0.8333, 0.3962], ["Ga", 0.0, 0.0, 0.3962], ["Ga", 0.1667, 0.3333, 0.3962], ["Ga", 0.3333, 0.6667, 0.3962], ["Ga", 0.3333, 0.1667, 0.3962], ["Ga", 0.5, 0.5, 0.3962], ["Ga", 0.6667, 0.8333, 0.3962], ["Ga", 0.5, 0.0, 0.3962], ["Ga", 0.6667, 0.3333, 0.3962], ["Ga", 0.8333, 0.6667, 0.3962], ["Ga", 0.8333, 0.1667, 0.3962], ["N", 0.1667, 0.6667, 0.3818], ["N", 0.3333, 1.0, 0.3818], ["N", 0.1667, 0.1667, 0.3818], ["N", 0.3333, 0.5, 0.3818], ["N", 0.5, 0.8333, 0.3818], ["N", 0.5, 0.3333, 0.3818], ["N", 0.6667, 0.6667, 0.3818], ["N", 0.8333, 1.0, 0.3818], ["N", 0.6667, 0.1667, 0.3818], ["N", 0.8333, 0.5, 0.3818], ["N", 0.0, 0.8333, 0.3818], ["N", 1.0, 0.3333, 0.3818], ["H", 0.3333, 1.0, 0.359], ["H", 0.1667, 0.1667, 0.359], ["H", 0.3333, 0.5, 0.359], ["H", 0.5, 0.8333, 0.359], ["H", 0.6667, 0.6667, 0.359], ["H", 0.6667, 0.1667, 0.359], ["H", 0.8333, 0.5, 0.359], ["H", 0.0, 0.8333, 0.359], ["H", 1.0, 0.3333, 0.359], ["Ga", 0.0033, 0.5012, 0.9988], ["Ga", 0.1676, 0.8346, 0.9991], ["Ga", 0.9998, 0.0012, 0.0007], ["Ga", 0.1643, 0.3313, 0.0018], ["Ga", 0.3338, 0.6646, 0.999], ["Ga", 0.3338, 0.1651, 0.9993], ["Ga", 0.4986, 0.4977, 0.9988], ["Ga", 0.67, 0.8323, 0.9986], ["Ga", 0.5031, 0.0006, 0.0014], ["Ga", 0.6651, 0.3333, 0.9993], ["Ga", 0.835, 0.6672, 0.9985], ["Ga", 0.8321, 0.1648, 0.0005], ["N", 0.1674, 0.6671, 0.0135], ["N", 0.3354, 0.0003, 0.0145], ["N", 0.1683, 0.1657, 0.0144], ["N", 0.3331, 0.4984, 0.0144], ["N", 0.5017, 0.8308, 0.0133], ["N", 0.4995, 0.3319, 0.0141], ["N", 0.6661, 0.6648, 0.0132], ["N", 0.8321, 0.9994, 0.0148], ["N", 0.6676, 0.1683, 0.0147], ["N", 0.8355, 0.5008, 0.013], ["N", 0.0011, 0.8343, 0.014], ["N", 0.997, 0.3329, 0.0147], ["Ga", 0.1667, 0.6667, 0.0576], ["Ga", 0.3334, 0.0002, 0.0581], ["Ga", 0.1673, 0.1664, 0.0582], ["Ga", 0.3339, 0.5001, 0.058], ["Ga", 0.5004, 0.8326, 0.0577], ["Ga", 0.5, 0.3332, 0.0578], ["Ga", 0.6667, 0.6664, 0.0574], ["Ga", 0.8329, 0.9998, 0.0583], ["Ga", 0.667, 0.1674, 0.0583], ["Ga", 0.8339, 0.5004, 0.0573], ["Ga", 0.0002, 0.8332, 0.0578], ["Ga", 0.9993, 0.3336, 0.0583], ["N", 0.0, 0.5, 0.0726], ["N", 0.1667, 0.8333, 0.0726], ["N", 0.0, 0.0, 0.0726], ["N", 0.1667, 0.3333, 0.0726], ["N", 0.3333, 0.6667, 0.0726], ["N", 0.3333, 0.1667, 0.0726], ["N", 0.5, 0.5, 0.0726], ["N", 0.6667, 0.8333, 0.0726], ["N", 0.5, 0.0, 0.0726], ["N", 0.6667, 0.3333, 0.0726], ["N", 0.8333, 0.6667, 0.0726], ["N", 0.8333, 0.1667, 0.0726], ["Ga", 0.0, 0.5, 0.1165], ["Ga", 0.1667, 0.8333, 0.1165], ["Ga", 0.0, 0.0, 0.1165], ["Ga", 0.1667, 0.3333, 0.1165], ["Ga", 0.3333, 0.6667, 0.1165], ["Ga", 0.3333, 0.1667, 0.1165], ["Ga", 0.5, 0.5, 0.1165], ["Ga", 0.6667, 0.8333, 0.1165], ["Ga", 0.5, 0.0, 0.1165], ["Ga", 0.6667, 0.3333, 0.1165], ["Ga", 0.8333, 0.6667, 0.1165], ["Ga", 0.8333, 0.1667, 0.1165], ["N", 0.1667, 0.6667, 0.1308], ["N", 0.3333, 1.0, 0.1308], ["N", 0.1667, 0.1667, 0.1308], ["N", 0.3333, 0.5, 0.1308], ["N", 0.5, 0.8333, 0.1308], ["N", 0.5, 0.3333, 0.1308], ["N", 0.6667, 0.6667, 0.1308], ["N", 0.8333, 1.0, 0.1308], ["N", 0.6667, 0.1667, 0.1308], ["N", 0.8333, 0.5, 0.1308], ["N", 0.0, 0.8333, 0.1308], ["N", 1.0, 0.3333, 0.1308], ["Ga", 0.1667, 0.6667, 0.1747], ["Ga", 0.3333, 1.0, 0.1747], ["Ga", 0.1667, 0.1667, 0.1747], ["Ga", 0.3333, 0.5, 0.1747], ["Ga", 0.5, 0.8333, 0.1747], ["Ga", 0.5, 0.3333, 0.1747], ["Ga", 0.6667, 0.6667, 0.1747], ["Ga", 0.8333, 1.0, 0.1747], ["Ga", 0.6667, 0.1667, 0.1747], ["Ga", 0.8333, 0.5, 0.1747], ["Ga", 0.0, 0.8333, 0.1747], ["Ga", 1.0, 0.3333, 0.1747], ["N", 0.0, 0.5, 0.1891], ["N", 0.1667, 0.8333, 0.1891], ["N", 0.0, 0.0, 0.1891], ["N", 0.1667, 0.3333, 0.1891], ["N", 0.3333, 0.6667, 0.1891], ["N", 0.3333, 0.1667, 0.1891], ["N", 0.5, 0.5, 0.1891], ["N", 0.6667, 0.8333, 0.1891], ["N", 0.5, 0.0, 0.1891], ["N", 0.6667, 0.3333, 0.1891], ["N", 0.8333, 0.6667, 0.1891], ["N", 0.8333, 0.1667, 0.1891], ["Ga", 0.0, 0.5, 0.2329], ["Ga", 0.1667, 0.8333, 0.2329], ["Ga", 0.0, 0.0, 0.2329], ["Ga", 0.1667, 0.3333, 0.2329], ["Ga", 0.3333, 0.6667, 0.2329], ["Ga", 0.3333, 0.1667, 0.2329], ["Ga", 0.5, 0.5, 0.2329], ["Ga", 0.6667, 0.8333, 0.2329], ["Ga", 0.5, 0.0, 0.2329], ["Ga", 0.6667, 0.3333, 0.2329], ["Ga", 0.8333, 0.6667, 0.2329], ["Ga", 0.8333, 0.1667, 0.2329], ["N", 0.1667, 0.6667, 0.2473], ["N", 0.3333, 1.0, 0.2473], ["N", 0.1667, 0.1667, 0.2473], ["N", 0.3333, 0.5, 0.2473], ["N", 0.5, 0.8333, 0.2473], ["N", 0.5, 0.3333, 0.2473], ["N", 0.6667, 0.6667, 0.2473], ["N", 0.8333, 1.0, 0.2473], ["N", 0.6667, 0.1667, 0.2473], ["N", 0.8333, 0.5, 0.2473], ["N", 0.0, 0.8333, 0.2473], ["N", 1.0, 0.3333, 0.2473], ["H", 0.3333, 1.0, 0.2702], ["H", 0.1667, 0.1667, 0.2702], ["H", 0.3333, 0.5, 0.2702], ["H", 0.5, 0.8333, 0.2702], ["H", 0.6667, 0.6667, 0.2702], ["H", 0.6667, 0.1667, 0.2702], ["H", 0.8333, 0.5, 0.2702], ["H", 0.0, 0.8333, 0.2702], ["H", 1.0, 0.3333, 0.2702], ["O", 0.7734, 0.9973, 0.8445], ["Zr", 0.3586, 0.8228, 0.87], ["Zr", 0.9847, 0.3331, 0.6946], ["O", 0.2445, 0.8899, 0.8957], ["Zr", 0.8047, 0.758, 0.751], ["O", 0.4261, 0.7573, 0.7298], ["O", 0.3377, 0.1564, 0.9569], ["O", 0.8288, 0.5493, 0.8414], ["O", 0.1795, 0.871, 0.7206], ["O", 0.7153, 0.2153, 0.8451], ["O", 0.2503, 0.33, 0.9125], ["O", 0.4914, 0.4469, 0.7854], ["O", 0.7893, 0.3193, 0.7217], ["O", 0.9987, 0.4152, 0.8506], ["O", 0.3001, 0.1397, 0.6697], ["O", 0.2276, 0.0931, 0.854], ["Zr", 0.187, 0.4907, 0.9326], ["O", 0.6107, 0.5961, 0.8374], ["Zr", 0.3504, 0.986, 0.9347], ["O", 0.9765, 0.2434, 0.7858], ["Zr", 0.1024, 0.3888, 0.8173], ["O", 0.2666, 0.5685, 0.7898], ["O", 0.6903, 0.3329, 0.786], ["Zr", 0.0443, 0.1674, 0.9275], ["Zr", 0.607, 0.1634, 0.703], ["O", 0.9817, 0.1657, 0.7183], ["O", 0.3181, 0.635, 0.9582], ["Zr", 0.311, 0.2272, 0.8231], ["Zr", 0.6087, 0.2638, 0.8789], ["O", 0.1306, 0.3156, 0.9611], ["O", 0.4325, 0.9324, 0.7828], ["Zr", 0.9266, 0.0038, 0.8211], ["O", 0.4491, 0.9964, 0.8453], ["O", 0.125, 0.7293, 0.8475], ["Zr", 0.0026, 0.5633, 0.8779], ["O", 0.9923, 0.3132, 0.9084], ["Zr", 0.2914, 0.9785, 0.7626], ["O", 0.6982, 0.1085, 0.78], ["Zr", 0.8261, 0.3309, 0.9363], ["O", 0.0367, 0.4128, 0.7377], ["Zr", 0.2394, 0.5409, 0.7455], ["O", 0.5267, 0.2899, 0.8362], ["O", 0.1928, 0.8573, 0.9586], ["O", 0.9846, 0.0137, 0.9596], ["Zr", 0.4152, 0.3693, 0.7443], ["O", 0.8491, 0.6927, 0.9578], ["Zr", 0.9989, 0.6816, 0.8098], ["O", 0.5714, 0.4286, 0.8925], ["Zr", 0.6649, 0.473, 0.81], ["O", 0.658, 0.3208, 0.6695], ["O", 0.9544, 0.9183, 0.7242], ["Zr", 0.8532, 0.3211, 0.7671], ["O", 0.9812, 0.4971, 0.6706], ["O", 0.6782, 0.8322, 0.6694], ["O", 0.1334, 0.1096, 0.7978], ["O", 0.9628, 0.8519, 0.8353], ["Zr", 0.4549, 0.6139, 0.8143], ["O", 0.5805, 0.7564, 0.7827], ["O", 0.814, 0.159, 0.9581], ["O", 0.8089, 0.4277, 0.8961], ["Zr", 0.5585, 0.1228, 0.8109], ["Zr", 0.098, 0.9077, 0.8732], ["O", 0.36, 0.493, 0.7184], ["Zr", 0.4216, 0.3298, 0.9279], ["O", 0.6749, 0.3356, 0.9578], ["O", 0.7105, 0.7498, 0.9001], ["O", 0.1211, 0.8247, 0.7807], ["O", 0.4057, 0.7028, 0.8451], ["Zr", 0.6866, 0.4846, 0.6986], ["O", 0.6111, 0.5694, 0.7297], ["Zr", 0.0193, 0.6701, 0.6971], ["O", 0.1621, 0.8322, 0.6685], ["Zr", 0.8236, 0.9859, 0.6983], ["O", 0.8731, 0.9508, 0.7764], ["O", 0.2929, 0.4023, 0.8275], ["O", 0.4893, 0.0017, 0.6704], ["O", 0.6955, 0.8511, 0.9565], ["O", 0.8268, 0.1602, 0.6706], ["Zr", 0.5246, 0.6715, 0.6992], ["O", 0.9851, 0.4979, 0.7928], ["O", 0.025, 0.1987, 0.8427], ["O", 0.8146, 0.6486, 0.7869], ["Zr", 0.0605, 0.1363, 0.7578], ["O", 0.5312, 0.3011, 0.7203], ["Zr", 0.8644, 0.8357, 0.9315], ["O", 0.9908, 0.9985, 0.6691], ["O", 0.4451, 0.1659, 0.9056], ["O", 0.9332, 0.7137, 0.8921], ["O", 0.8651, 0.6238, 0.7265], ["O", 0.6873, 0.8207, 0.7265], ["Zr", 0.6592, 0.9815, 0.9308], ["O", 0.4837, 0.4716, 0.9581], ["O", 0.3939, 0.1488, 0.7893], ["O", 0.7002, 0.166, 0.9038], ["Zr", 0.1522, 0.0177, 0.6965], ["O", 0.1763, 0.6417, 0.7121], ["O", 0.4796, 0.8906, 0.9062], ["Zr", 0.7231, 0.6126, 0.8765], ["O", 0.8434, 0.0397, 0.9067], ["O", 0.6837, 0.0373, 0.7197], ["Zr", 0.5858, 0.9157, 0.7593], ["O", 0.5513, 0.5279, 0.6717], ["O", 0.0101, 0.4835, 0.9556], ["Zr", 0.8534, 0.1755, 0.8687], ["O", 0.1856, 0.6099, 0.8965], ["O", 0.3866, 0.7051, 0.6711], ["O", 0.0498, 0.9958, 0.9061], ["O", 0.1361, 0.3507, 0.6695], ["O", 0.2365, 0.1303, 0.7366], ["O", 0.845, 0.6419, 0.6698], ["Zr", 0.3424, 0.8396, 0.6989], ["O", 0.4396, 0.0126, 0.7276], ["O", 0.2245, 0.34, 0.7593], ["O", 0.5162, 0.0035, 0.9593]]}, "structure_after_r2scan": {"lattice_angstrom": [[9.567, 5.524, 0.0], [-9.567, 5.524, 0.0], [0.0, 0.0, 44.597]], "sites_fractional": [["Ga", 0.997, 0.4995, 0.6286], ["Ga", 0.167, 0.835, 0.6269], ["Ga", 0.9996, 0.0024, 0.6282], ["Ga", 0.1646, 0.3354, 0.6308], ["Ga", 0.3396, 0.6696, 0.6305], ["Ga", 0.331, 0.1663, 0.6298], ["Ga", 0.5057, 0.5017, 0.6305], ["Ga", 0.6675, 0.8337, 0.6282], ["Ga", 0.4991, 0.0002, 0.6288], ["Ga", 0.666, 0.3318, 0.6283], ["Ga", 0.834, 0.6656, 0.6291], ["Ga", 0.8318, 0.1662, 0.6287], ["N", 0.1692, 0.6659, 0.6158], ["N", 0.3336, 0.0016, 0.6142], ["N", 0.1663, 0.1703, 0.615], ["N", 0.3367, 0.501, 0.6167], ["N", 0.5018, 0.8355, 0.6144], ["N", 0.4985, 0.333, 0.6155], ["N", 0.6689, 0.6675, 0.6147], ["N", 0.833, 0.0011, 0.6143], ["N", 0.6656, 0.1656, 0.6146], ["N", 0.8318, 0.4989, 0.614], ["N", 0.9991, 0.834, 0.6145], ["N", 0.9978, 0.3339, 0.6146], ["Ga", 0.1674, 0.6661, 0.5713], ["Ga", 0.3339, 0.0009, 0.5707], ["Ga", 0.1669, 0.1677, 0.5713], ["Ga", 0.3339, 0.5, 0.572], ["Ga", 0.5002, 0.8337, 0.5709], ["Ga", 0.4995, 0.3334, 0.5714], ["Ga", 0.667, 0.6665, 0.571], ["Ga", 0.8332, 0.0003, 0.5707], ["Ga", 0.6666, 0.1664, 0.5709], ["Ga", 0.8331, 0.4999, 0.5707], ["Ga", 0.9993, 0.8333, 0.5707], ["Ga", 0.9998, 0.3333, 0.5711], ["N", 0.0, 0.5, 0.5566], ["N", 0.1667, 0.8333, 0.5566], ["N", 0.0, 0.0, 0.5566], ["N", 0.1667, 0.3333, 0.5566], ["N", 0.3333, 0.6667, 0.5566], ["N", 0.3333, 0.1667, 0.5566], ["N", 0.5, 0.5, 0.5566], ["N", 0.6667, 0.8333, 0.5566], ["N", 0.5, 0.0, 0.5566], ["N", 0.6667, 0.3333, 0.5566], ["N", 0.8333, 0.6667, 0.5566], ["N", 0.8333, 0.1667, 0.5566], ["Ga", 0.0, 0.5, 0.5127], ["Ga", 0.1667, 0.8333, 0.5127], ["Ga", 0.0, 0.0, 0.5127], ["Ga", 0.1667, 0.3333, 0.5127], ["Ga", 0.3333, 0.6667, 0.5127], ["Ga", 0.3333, 0.1667, 0.5127], ["Ga", 0.5, 0.5, 0.5127], ["Ga", 0.6667, 0.8333, 0.5127], ["Ga", 0.5, 0.0, 0.5127], ["Ga", 0.6667, 0.3333, 0.5127], ["Ga", 0.8333, 0.6667, 0.5127], ["Ga", 0.8333, 0.1667, 0.5127], ["N", 0.1667, 0.6667, 0.4983], ["N", 0.3333, 1.0, 0.4983], ["N", 0.1667, 0.1667, 0.4983], ["N", 0.3333, 0.5, 0.4983], ["N", 0.5, 0.8333, 0.4983], ["N", 0.5, 0.3333, 0.4983], ["N", 0.6667, 0.6667, 0.4983], ["N", 0.8333, 1.0, 0.4983], ["N", 0.6667, 0.1667, 0.4983], ["N", 0.8333, 0.5, 0.4983], ["N", 0.0, 0.8333, 0.4983], ["N", 1.0, 0.3333, 0.4983], ["Ga", 0.1667, 0.6667, 0.4544], ["Ga", 0.3333, 1.0, 0.4544], ["Ga", 0.1667, 0.1667, 0.4544], ["Ga", 0.3333, 0.5, 0.4544], ["Ga", 0.5, 0.8333, 0.4544], ["Ga", 0.5, 0.3333, 0.4544], ["Ga", 0.6667, 0.6667, 0.4544], ["Ga", 0.8333, 1.0, 0.4544], ["Ga", 0.6667, 0.1667, 0.4544], ["Ga", 0.8333, 0.5, 0.4544], ["Ga", 0.0, 0.8333, 0.4544], ["Ga", 1.0, 0.3333, 0.4544], ["N", 0.0, 0.5, 0.4401], ["N", 0.1667, 0.8333, 0.4401], ["N", 0.0, 0.0, 0.4401], ["N", 0.1667, 0.3333, 0.4401], ["N", 0.3333, 0.6667, 0.4401], ["N", 0.3333, 0.1667, 0.4401], ["N", 0.5, 0.5, 0.4401], ["N", 0.6667, 0.8333, 0.4401], ["N", 0.5, 0.0, 0.4401], ["N", 0.6667, 0.3333, 0.4401], ["N", 0.8333, 0.6667, 0.4401], ["N", 0.8333, 0.1667, 0.4401], ["Ga", 0.0, 0.5, 0.3962], ["Ga", 0.1667, 0.8333, 0.3962], ["Ga", 0.0, 0.0, 0.3962], ["Ga", 0.1667, 0.3333, 0.3962], ["Ga", 0.3333, 0.6667, 0.3962], ["Ga", 0.3333, 0.1667, 0.3962], ["Ga", 0.5, 0.5, 0.3962], ["Ga", 0.6667, 0.8333, 0.3962], ["Ga", 0.5, 0.0, 0.3962], ["Ga", 0.6667, 0.3333, 0.3962], ["Ga", 0.8333, 0.6667, 0.3962], ["Ga", 0.8333, 0.1667, 0.3962], ["N", 0.1667, 0.6667, 0.3818], ["N", 0.3333, 1.0, 0.3818], ["N", 0.1667, 0.1667, 0.3818], ["N", 0.3333, 0.5, 0.3818], ["N", 0.5, 0.8333, 0.3818], ["N", 0.5, 0.3333, 0.3818], ["N", 0.6667, 0.6667, 0.3818], ["N", 0.8333, 1.0, 0.3818], ["N", 0.6667, 0.1667, 0.3818], ["N", 0.8333, 0.5, 0.3818], ["N", 0.0, 0.8333, 0.3818], ["N", 1.0, 0.3333, 0.3818], ["H", 0.3333, 1.0, 0.359], ["H", 0.1667, 0.1667, 0.359], ["H", 0.3333, 0.5, 0.359], ["H", 0.5, 0.8333, 0.359], ["H", 0.6667, 0.6667, 0.359], ["H", 0.6667, 0.1667, 0.359], ["H", 0.8333, 0.5, 0.359], ["H", 0.0, 0.8333, 0.359], ["H", 1.0, 0.3333, 0.359], ["Ga", 0.0027, 0.5004, 0.9991], ["Ga", 0.168, 0.8348, 0.9996], ["Ga", 0.9992, 0.0007, 0.0008], ["Ga", 0.1636, 0.3309, 0.0019], ["Ga", 0.3329, 0.6635, 0.9992], ["Ga", 0.3341, 0.1653, 0.9994], ["Ga", 0.4983, 0.4973, 0.9993], ["Ga", 0.6694, 0.8323, 0.9989], ["Ga", 0.5024, 0.0005, 0.0014], ["Ga", 0.6656, 0.3336, 0.9999], ["Ga", 0.8351, 0.6681, 0.9989], ["Ga", 0.8313, 0.1644, 0.0007], ["N", 0.1671, 0.6667, 0.0137], ["N", 0.3357, 0.0008, 0.0147], ["N", 0.1682, 0.1654, 0.0144], ["N", 0.3325, 0.4977, 0.0146], ["N", 0.5009, 0.8306, 0.0134], ["N", 0.4996, 0.3318, 0.0144], ["N", 0.666, 0.6649, 0.0134], ["N", 0.8319, 0.9993, 0.0149], ["N", 0.667, 0.1678, 0.015], ["N", 0.8359, 0.5016, 0.0133], ["N", 0.0016, 0.8348, 0.0142], ["N", 0.9965, 0.3324, 0.015], ["Ga", 0.1666, 0.6666, 0.0576], ["Ga", 0.3335, 0.0004, 0.0581], ["Ga", 0.1673, 0.1664, 0.0582], ["Ga", 0.3337, 0.5, 0.0581], ["Ga", 0.5002, 0.8326, 0.0577], ["Ga", 0.4999, 0.333, 0.0579], ["Ga", 0.6666, 0.6665, 0.0575], ["Ga", 0.8329, 0.9999, 0.0583], ["Ga", 0.6669, 0.1672, 0.0583], ["Ga", 0.834, 0.5005, 0.0575], ["Ga", 0.0003, 0.8334, 0.0579], ["Ga", 0.9991, 0.3334, 0.0584], ["N", 0.0, 0.5, 0.0726], ["N", 0.1667, 0.8333, 0.0726], ["N", 0.0, 0.0, 0.0726], ["N", 0.1667, 0.3333, 0.0726], ["N", 0.3333, 0.6667, 0.0726], ["N", 0.3333, 0.1667, 0.0726], ["N", 0.5, 0.5, 0.0726], ["N", 0.6667, 0.8333, 0.0726], ["N", 0.5, 0.0, 0.0726], ["N", 0.6667, 0.3333, 0.0726], ["N", 0.8333, 0.6667, 0.0726], ["N", 0.8333, 0.1667, 0.0726], ["Ga", 0.0, 0.5, 0.1165], ["Ga", 0.1667, 0.8333, 0.1165], ["Ga", 0.0, 0.0, 0.1165], ["Ga", 0.1667, 0.3333, 0.1165], ["Ga", 0.3333, 0.6667, 0.1165], ["Ga", 0.3333, 0.1667, 0.1165], ["Ga", 0.5, 0.5, 0.1165], ["Ga", 0.6667, 0.8333, 0.1165], ["Ga", 0.5, 0.0, 0.1165], ["Ga", 0.6667, 0.3333, 0.1165], ["Ga", 0.8333, 0.6667, 0.1165], ["Ga", 0.8333, 0.1667, 0.1165], ["N", 0.1667, 0.6667, 0.1308], ["N", 0.3333, 1.0, 0.1308], ["N", 0.1667, 0.1667, 0.1308], ["N", 0.3333, 0.5, 0.1308], ["N", 0.5, 0.8333, 0.1308], ["N", 0.5, 0.3333, 0.1308], ["N", 0.6667, 0.6667, 0.1308], ["N", 0.8333, 1.0, 0.1308], ["N", 0.6667, 0.1667, 0.1308], ["N", 0.8333, 0.5, 0.1308], ["N", 0.0, 0.8333, 0.1308], ["N", 1.0, 0.3333, 0.1308], ["Ga", 0.1667, 0.6667, 0.1747], ["Ga", 0.3333, 1.0, 0.1747], ["Ga", 0.1667, 0.1667, 0.1747], ["Ga", 0.3333, 0.5, 0.1747], ["Ga", 0.5, 0.8333, 0.1747], ["Ga", 0.5, 0.3333, 0.1747], ["Ga", 0.6667, 0.6667, 0.1747], ["Ga", 0.8333, 1.0, 0.1747], ["Ga", 0.6667, 0.1667, 0.1747], ["Ga", 0.8333, 0.5, 0.1747], ["Ga", 0.0, 0.8333, 0.1747], ["Ga", 1.0, 0.3333, 0.1747], ["N", 0.0, 0.5, 0.1891], ["N", 0.1667, 0.8333, 0.1891], ["N", 0.0, 0.0, 0.1891], ["N", 0.1667, 0.3333, 0.1891], ["N", 0.3333, 0.6667, 0.1891], ["N", 0.3333, 0.1667, 0.1891], ["N", 0.5, 0.5, 0.1891], ["N", 0.6667, 0.8333, 0.1891], ["N", 0.5, 0.0, 0.1891], ["N", 0.6667, 0.3333, 0.1891], ["N", 0.8333, 0.6667, 0.1891], ["N", 0.8333, 0.1667, 0.1891], ["Ga", 0.0, 0.5, 0.2329], ["Ga", 0.1667, 0.8333, 0.2329], ["Ga", 0.0, 0.0, 0.2329], ["Ga", 0.1667, 0.3333, 0.2329], ["Ga", 0.3333, 0.6667, 0.2329], ["Ga", 0.3333, 0.1667, 0.2329], ["Ga", 0.5, 0.5, 0.2329], ["Ga", 0.6667, 0.8333, 0.2329], ["Ga", 0.5, 0.0, 0.2329], ["Ga", 0.6667, 0.3333, 0.2329], ["Ga", 0.8333, 0.6667, 0.2329], ["Ga", 0.8333, 0.1667, 0.2329], ["N", 0.1667, 0.6667, 0.2473], ["N", 0.3333, 1.0, 0.2473], ["N", 0.1667, 0.1667, 0.2473], ["N", 0.3333, 0.5, 0.2473], ["N", 0.5, 0.8333, 0.2473], ["N", 0.5, 0.3333, 0.2473], ["N", 0.6667, 0.6667, 0.2473], ["N", 0.8333, 1.0, 0.2473], ["N", 0.6667, 0.1667, 0.2473], ["N", 0.8333, 0.5, 0.2473], ["N", 0.0, 0.8333, 0.2473], ["N", 1.0, 0.3333, 0.2473], ["H", 0.3333, 1.0, 0.2702], ["H", 0.1667, 0.1667, 0.2702], ["H", 0.3333, 0.5, 0.2702], ["H", 0.5, 0.8333, 0.2702], ["H", 0.6667, 0.6667, 0.2702], ["H", 0.6667, 0.1667, 0.2702], ["H", 0.8333, 0.5, 0.2702], ["H", 0.0, 0.8333, 0.2702], ["H", 1.0, 0.3333, 0.2702], ["O", 0.7697, 0.993, 0.8461], ["Zr", 0.3539, 0.8221, 0.8701], ["Zr", 0.9817, 0.3337, 0.6948], ["O", 0.2397, 0.8899, 0.8957], ["Zr", 0.8053, 0.7587, 0.7507], ["O", 0.4239, 0.757, 0.73], ["O", 0.339, 0.1576, 0.9572], ["O", 0.8233, 0.5489, 0.8414], ["O", 0.1753, 0.8682, 0.7212], ["O", 0.7122, 0.2124, 0.8453], ["O", 0.2504, 0.3319, 0.9135], ["O", 0.4839, 0.4415, 0.7854], ["O", 0.7847, 0.3176, 0.7218], ["O", 0.9982, 0.4169, 0.8514], ["O", 0.3024, 0.1415, 0.6703], ["O", 0.2266, 0.0963, 0.8546], ["Zr", 0.185, 0.4885, 0.9323], ["O", 0.6025, 0.5931, 0.8371], ["Zr", 0.349, 0.9857, 0.9345], ["O", 0.9723, 0.2413, 0.7859], ["Zr", 0.0965, 0.3879, 0.8173], ["O", 0.2603, 0.5666, 0.7894], ["O", 0.6885, 0.3313, 0.7867], ["Zr", 0.0435, 0.1653, 0.9277], ["Zr", 0.6024, 0.1632, 0.7026], ["O", 0.968, 0.1664, 0.7202], ["O", 0.3139, 0.6293, 0.9587], ["Zr", 0.3066, 0.2269, 0.8229], ["Zr", 0.6083, 0.2646, 0.8787], ["O", 0.1269, 0.313, 0.9615], ["O", 0.4298, 0.9328, 0.7828], ["Zr", 0.92, 0.0036, 0.8208], ["O", 0.4466, 0.9958, 0.8456], ["O", 0.1187, 0.7311, 0.8476], ["Zr", 0.9974, 0.5647, 0.8778], ["O", 0.9901, 0.3092, 0.9091], ["Zr", 0.2888, 0.9776, 0.7627], ["O", 0.6959, 0.1068, 0.7807], ["Zr", 0.8248, 0.3292, 0.9364], ["O", 0.0334, 0.416, 0.7379], ["Zr", 0.2369, 0.5405, 0.7451], ["O", 0.5235, 0.2897, 0.8365], ["O", 0.1963, 0.858, 0.9593], ["O", 0.9825, 0.0116, 0.9598], ["Zr", 0.4103, 0.3671, 0.7439], ["O", 0.849, 0.6966, 0.9585], ["Zr", 0.9936, 0.6785, 0.8094], ["O", 0.5746, 0.4318, 0.8931], ["Zr", 0.6595, 0.4716, 0.8096], ["O", 0.6563, 0.3219, 0.6696], ["O", 0.9575, 0.9261, 0.7251], ["Zr", 0.8494, 0.318, 0.7668], ["O", 0.9792, 0.4968, 0.6706], ["O", 0.6763, 0.8326, 0.6697], ["O", 0.1278, 0.1093, 0.798], ["O", 0.9552, 0.8531, 0.836], ["Zr", 0.4472, 0.612, 0.8143], ["O", 0.574, 0.758, 0.7837], ["O", 0.8095, 0.1567, 0.9586], ["O", 0.8088, 0.4247, 0.8965], ["Zr", 0.555, 0.1222, 0.8109], ["Zr", 0.0949, 0.909, 0.8727], ["O", 0.3602, 0.4948, 0.7186], ["Zr", 0.4233, 0.3316, 0.928], ["O", 0.6774, 0.3365, 0.9586], ["O", 0.7003, 0.746, 0.9013], ["O", 0.1181, 0.8272, 0.7817], ["O", 0.3949, 0.6955, 0.8458], ["Zr", 0.6847, 0.4852, 0.6986], ["O", 0.6115, 0.5712, 0.7299], ["Zr", 0.0179, 0.6705, 0.697], ["O", 0.1618, 0.8346, 0.6689], ["Zr", 0.821, 0.9875, 0.6983], ["O", 0.868, 0.948, 0.7766], ["O", 0.2864, 0.4007, 0.8277], ["O", 0.4867, 0.0006, 0.6704], ["O", 0.6917, 0.8508, 0.9571], ["O", 0.8245, 0.1602, 0.6708], ["Zr", 0.5243, 0.6727, 0.6993], ["O", 0.9801, 0.4949, 0.7935], ["O", 0.0186, 0.1975, 0.8429], ["O", 0.8104, 0.6485, 0.7869], ["Zr", 0.0566, 0.1327, 0.7575], ["O", 0.5306, 0.3023, 0.7205], ["Zr", 0.8616, 0.8347, 0.9311], ["O", 0.9906, 0.0002, 0.6697], ["O", 0.4473, 0.168, 0.906], ["O", 0.9262, 0.7149, 0.8924], ["O", 0.8656, 0.6252, 0.7267], ["O", 0.6869, 0.8224, 0.727], ["Zr", 0.6547, 0.9783, 0.9309], ["O", 0.4824, 0.469, 0.9589], ["O", 0.3893, 0.1461, 0.7899], ["O", 0.697, 0.1637, 0.9041], ["Zr", 0.1525, 0.0166, 0.6963], ["O", 0.1746, 0.6416, 0.7117], ["O", 0.4733, 0.8882, 0.9065], ["Zr", 0.7176, 0.6169, 0.8758], ["O", 0.8412, 0.0363, 0.9079], ["O", 0.6777, 0.0357, 0.7195], ["Zr", 0.584, 0.9163, 0.7593], ["O", 0.5485, 0.5275, 0.6721], ["O", 0.0071, 0.4796, 0.9564], ["Zr", 0.8498, 0.173, 0.8693], ["O", 0.1774, 0.6101, 0.8975], ["O", 0.3843, 0.7035, 0.6714], ["O", 0.0492, 0.9947, 0.9064], ["O", 0.134, 0.3466, 0.6707], ["O", 0.2353, 0.1299, 0.7367], ["O", 0.8435, 0.6432, 0.6701], ["Zr", 0.3412, 0.8394, 0.6989], ["O", 0.4358, 0.0126, 0.7275], ["O", 0.2202, 0.3382, 0.7588], ["O", 0.5132, 0.0016, 0.9596]]}, "definitions": "The barrier for holes is the channel's valence edge less the insulator's, and that for electrons is the insulator's conduction edge less the channel's. By our own rule, the glass's valence edge passes over one filled level for every 20 anions, which in oxides usually puts it 0.2 to 0.7 eV under the highest, and with nitrogen can put it further. Its conduction edge passes over up to as many empty levels that are spread over fewer than ten atoms.", "run_times": ["r²SCAN and HSE06 on the channel's crystal (4 atoms): 11 s on 16 vCPUs (Intel Xeon).", "melt, quench and vibrations of the glass with PET-MAD, 6 runs (99 atoms): 888 to 1,535 s each on 4 vCPUs (AMD EPYC, Intel Xeon).", "r²SCAN relaxation of the glass in the DFT code, 6 runs (99 atoms): 70 to 394 s each on 16 vCPUs (AMD EPYC, Intel Xeon).", "levels of the glass in the DFT code, once with HSE06 and twice with dielectric-dependent PBE0, 6 runs (99 atoms): 195 to 486 s each on 16 vCPUs (AMD EPYC, Intel Xeon).", "melt and quench of the insulator on the channel with PET-MAD, 10 runs (282 atoms): 648 to 3,246 s each on 16 vCPUs (AMD EPYC, Intel Xeon).", "r²SCAN relaxation of the stack in the DFT code, 10 runs (372 atoms): 278 to 646 s each on 16 vCPUs (AMD EPYC, Intel Xeon)."]}